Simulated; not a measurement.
{"material": "amorphous SiO₂/largely crystalline HfO₂ with an oxide layer of 75% Y and 25% Ge", "family": "dipole layers between amorphous silica and largely crystalline hafnia", "design": {"dopant": "Y", "codopant": "Ge", "share": 25}, "added_cations_1e14_per_cm2": {"Ge": 1.81, "Y": 5.44}, "method": "Learned potentials made this structure. NEP89 quenched the two films, and PET-MAD relaxed them, and then, with every mass set to 25 u, melted the middle of the stack at 5000 K, held it at 3200 K for 4.5 ps, cooled it to 1400 K in 9 ps and then to 100 K, and relaxed it. r²SCAN at 500 eV (PAW, Γ point, dipole correction) then relaxed it for up to 12 steps, towards 0.12 eV/Å. Atoms tagged 0 stayed where the potentials put them, and those tagged 2 moved as one body. The undoped stacks' and crystalline oxides' values were calculated beforehand in the DFT code, with the same PAW files. A threshold shift is the vacuum step of a blank, which is the same stack with a layer of HfO₂, less this stack's.", "check_against_measurements": "This method missed its check: for six elements, differences between mean shifts were 0.32 V off, where 0.25 was allowed and predicting no change gives 0.44. That supports a large change's direction, and not its size. The other quantities are unchecked. No measured shift was compared for Ge. Measured with Y alone, in other stacks: −0.14 V for 0.1 nm of its oxide, and −0.22 V for 0.7 nm (Zheng et al., IEEE Transactions on Electron Devices, 2022).", "limits": "There is no silicon channel, gate metal or fixed charge, and the layer was put at the interface by hand. The potentials have no explicit long-range electrostatics. PET-MAD's energies favour large dipoles more than r²SCAN's do, so it probably exaggerates differences between layers. The slab's free faces can set its gap. The melt's height is fixed by an assumed volume for each oxide, which the added thickness mostly repeats.", "note": "This is one small glass. Its step scatters from glass to glass by 0.6 to 1.2 V, depending on the layer, so only the mean of many is a prediction. A state's shares are as the DFT code divides it among the atoms, and another division would give other shares.", "zero_of_the_shifts": "The blank only adds HfO₂ to HfO₂, which should shift nothing, yet its vacuum step lies 0.26 ± 0.05 V from that of the stack with no layer, for an unknown cause. So the zero of these shifts is unsure by about that much, and those from the blank were mostly more negative than the measured ones.", "threshold_shift_of_all_cells_V": {"mean": -0.322, "standard_error": 0.075, "cells": 128, "mean_from_the_stack_with_no_layer": -0.057}, "r2SCAN": {"vacuum_step_hafnia_less_silica_eV": -1.681, "slab_gap_eV": 3.73, "highest_filled_state_shares": {"O": 0.95, "Si": 0.04, "Hf": 0.0, "Y": 0.0, "Ge": 0.0}, "lowest_empty_state_shares": {"O": 0.54, "Si": 0.02, "Hf": 0.29, "Y": 0.08, "Ge": 0.08}, "threshold_shift_V": 0.054, "largest_force_left_eV_per_angstrom": 0.407, "dopants": {"Ge": {"effective_coordination_number": 4.32, "oxygen_bond_angstrom": 1.796, "share_of_its_oxygens_on_Si": 0.33, "share_of_its_oxygens_on_Hf": 0.56}, "Y": {"effective_coordination_number": 5.22, "oxygen_bond_angstrom": 2.276, "share_of_its_oxygens_on_Si": 0.39, "share_of_its_oxygens_on_Hf": 0.64}}, "Si_O_Si_bridges": 43, "oxygens_on_one_Si": 11, "O_O_bonds": 0}, "structure_from_the_learned_potentials": {"cell_angstrom": [10.5, 10.5, 29.0], "elements": "O O O Si O Si Si Si O O O O O O Si O Si Si O O O O O O Si O Si O O Si Si Si O Si O O O Si Si O O O O O O O O Si O O O Si O Si O O O O O O Si O Si O Si O Si O Si O Si O O O O O O O Hf O O O O O O Hf Hf Hf O Hf O Hf O O Hf O O O O O O O O O O Hf O O Hf O O O O Hf O Hf Hf O O O O Hf O Hf O O Hf O O O Hf Hf O O Hf Hf Hf Hf O Hf Hf O O Hf O O O Y O Y Y O Y O O Y Y Ge Ge O O O O O O", "tags": "101000111111111001111000110001010101111100111011101011100000001001110000112112112122122211111222121211211222112211112222212112211111212222212221111111111111111111111", "positions_angstrom": [[4.857, 7.905, 11.114], [4.009, 0.845, 5.651], [2.751, 0.765, 13.233], [4.506, 9.771, 5.766], [3.148, 3.468, 6.118], [2.521, 4.906, 6.715], [3.543, 4.796, 9.638], [9.111, 2.975, 9.176], [5.27, 10.108, 12.623], [0.565, 1.616, 12.324], [9.241, 3.408, 12.622], [6.839, 7.545, 15.826], [2.428, 5.639, 10.426], [9.31, 6.928, 11.93], [6.861, 2.462, 11.282], [4.399, 2.02, 8.011], [7.486, 9.611, 5.958], [4.251, 1.881, 9.636], [7.41, 1.098, 12.003], [3.686, 0.51, 10.289], [7.55, 8.942, 12.022], [7.993, 0.663, 5.816], [10.472, 0.589, 6.201], [8.596, 8.468, 5.543], [7.025, 10.24, 12.769], [7.167, 6.664, 10.72], [9.773, 7.464, 6.099], [3.448, 8.718, 5.055], [9.188, 4.302, 8.228], [2.134, 5.506, 12.025], [3.411, 1.947, 6.714], [8.306, 7.836, 11.118], [0.634, 7.739, 5.21], [4.396, 9.544, 10.868], [2.069, 1.305, 7.372], [1.598, 6.99, 12.45], [8.729, 5.834, 14.859], [7.12, 6.102, 15.054], [1.151, 0.465, 13.244], [7.898, 3.182, 10.236], [2.666, 6.396, 6.007], [0.243, 10.16, 8.596], [8.854, 8.596, 9.795], [3.379, 3.219, 10.012], [2.93, 9.14, 11.511], [9.349, 5.873, 6.026], [5.673, 9.754, 9.746], [1.512, 8.41, 11.673], [0.859, 8.21, 10.19], [8.902, 1.745, 8.094], [5.691, 2.057, 10.292], [9.834, 4.478, 6.74], [5.008, 5.336, 10.126], [0.068, 3.068, 11.808], [10.396, 2.888, 10.17], [1.863, 9.152, 6.895], [10.144, 7.732, 7.676], [6.03, 9.548, 5.185], [9.42, 3.087, 5.935], [0.948, 4.583, 6.889], [9.185, 1.55, 6.494], [3.348, 5.159, 8.072], [5.616, 6.831, 10.201], [7.209, 9.273, 7.52], [2.166, 7.961, 5.781], [6.424, 3.541, 12.391], [10.295, 8.652, 9.045], [0.75, 9.474, 12.702], [1.078, 0.036, 7.256], [4.611, 9.432, 7.364], [5.838, 8.989, 8.318], [5.655, 7.423, 8.707], [8.926, 2.637, 18.146], [6.224, 5.666, 18.017], [1.64, 4.334, 23.893], [8.322, 7.115, 19.706], [0.266, 7.681, 20.203], [4.079, 0.824, 23.943], [8.073, 9.27, 16.09], [5.822, 7.89, 20.324], [1.675, 2.587, 21.936], [10.442, 3.981, 20.295], [1.639, 0.833, 23.889], [6.892, 7.828, 23.894], [0.102, 1.25, 20.054], [5.517, 4.328, 22.42], [0.268, 4.33, 22.417], [8.185, 6.077, 23.517], [1.139, 2.924, 17.398], [8.783, 2.406, 20.083], [1.072, 4.287, 12.153], [6.63, 6.084, 19.86], [3.72, 4.109, 15.778], [4.082, 4.326, 23.944], [5.516, 0.826, 22.42], [9.329, 0.829, 23.945], [5.331, 0.742, 20.295], [1.677, 9.578, 21.935], [6.543, 4.735, 15.735], [9.332, 4.328, 23.943], [9.68, 8.134, 15.428], [4.762, 9.5, 18.548], [9.648, 2.581, 22.127], [8.117, 0.507, 19.945], [6.409, 6.032, 13.62], [8.183, 9.576, 23.519], [9.653, 9.582, 22.13], [4.4, 2.576, 22.13], [6.576, 9.656, 19.677], [2.907, 1.441, 19.724], [6.927, 6.079, 21.934], [9.651, 6.079, 22.124], [6.216, 10.212, 16.498], [7.455, 4.144, 17.504], [3.144, 7.981, 20.236], [1.441, 2.835, 19.37], [8.182, 2.578, 23.52], [4.401, 9.575, 22.127], [6.928, 9.573, 21.936], [6.891, 4.33, 23.89], [1.641, 7.827, 23.887], [6.116, 1.587, 16.169], [1.678, 6.075, 21.931], [2.408, 4.789, 16.953], [3.143, 6.858, 17.276], [4.402, 6.076, 22.127], [0.266, 0.832, 22.42], [7.775, 9.089, 18.141], [0.166, 7.6, 17.582], [3.209, 3.782, 18.782], [1.908, 7.346, 18.898], [4.652, 2.686, 19.578], [9.333, 7.826, 23.94], [5.885, 2.602, 17.938], [0.268, 7.828, 22.415], [5.52, 7.826, 22.42], [2.932, 6.076, 23.516], [2.931, 2.578, 23.518], [4.081, 7.826, 23.944], [9.779, 5.823, 19.402], [2.933, 9.575, 23.518], [6.925, 2.577, 21.937], [6.888, 0.827, 23.89], [3.33, 9.894, 19.888], [8.034, 4.454, 19.637], [7.537, 10.22, 14.311], [1.252, 5.451, 18.762], [4.923, 4.23, 13.928], [5.475, 4.302, 20.36], [1.016, 9.256, 16.151], [9.976, 1.995, 16.258], [0.665, 0.559, 14.818], [4.842, 8.247, 16.757], [4.943, 1.597, 14.57], [3.674, 9.443, 15.233], [8.128, 5.179, 12.398], [9.821, 9.544, 19.168], [4.134, 0.116, 13.99], [9.966, 6.444, 16.126], [9.741, 10.386, 16.954], [7.818, 2.455, 15.912], [3.427, 5.125, 12.865], [9.123, 5.437, 17.425], [0.921, 5.548, 15.791], [1.827, 9.481, 18.432]]}, "structure_after_r2SCAN": {"cell_angstrom": [10.5, 10.5, 29.0], "elements": "O O O Si O Si Si Si O O O O O O Si O Si Si O O O O O O Si O Si O O Si Si Si O Si O O O Si Si O O O O O O O O Si O O O Si O Si O O O O O O Si O Si O Si O Si O Si O Si O O O O O O O Hf O O O O O O Hf Hf Hf O Hf O Hf O O Hf O O O O O O O O O O Hf O O Hf O O O O Hf O Hf Hf O O O O Hf O Hf O O Hf O O O Hf Hf O O Hf Hf Hf Hf O Hf Hf O O Hf O O O Y O Y Y O Y O O Y Y Ge Ge O O O O O O", "tags": "101000111111111001111000110001010101111100111011101011100000001001110000112112112122122211111222121211211222112211112222212112211111212222212221111111111111111111111", "positions_angstrom": [[4.874, 7.891, 11.1], [4.009, 0.845, 5.651], [2.685, 0.714, 13.043], [4.506, 9.771, 5.766], [3.148, 3.468, 6.118], [2.521, 4.906, 6.715], [3.543, 4.781, 9.631], [9.139, 2.978, 9.15], [5.234, 10.078, 12.436], [0.523, 1.494, 12.052], [9.354, 3.353, 12.641], [6.703, 7.545, 15.351], [2.383, 5.593, 10.385], [9.344, 6.795, 11.79], [6.875, 2.341, 11.183], [4.399, 2.02, 8.011], [7.486, 9.611, 5.958], [4.236, 1.847, 9.614], [7.468, 0.954, 11.809], [3.666, 0.47, 10.244], [7.633, 8.838, 12.174], [7.993, 0.663, 5.816], [10.472, 0.589, 6.201], [8.596, 8.468, 5.543], [6.963, 10.198, 12.662], [7.194, 6.69, 10.615], [9.773, 7.464, 6.099], [3.448, 8.718, 5.055], [9.188, 4.302, 8.228], [2.129, 5.485, 11.99], [3.411, 1.947, 6.714], [8.336, 7.801, 11.113], [0.634, 7.739, 5.21], [4.402, 9.514, 10.835], [2.069, 1.305, 7.372], [1.517, 6.938, 12.396], [8.562, 5.788, 14.431], [6.966, 6.12, 14.572], [1.096, 0.396, 13.027], [7.935, 3.166, 10.237], [2.666, 6.396, 6.007], [0.243, 10.16, 8.596], [8.88, 8.661, 9.847], [3.415, 3.205, 10.036], [2.926, 9.073, 11.476], [9.349, 5.873, 6.026], [5.691, 9.748, 9.741], [1.507, 8.333, 11.58], [0.898, 8.139, 10.09], [8.902, 1.745, 8.094], [5.72, 1.987, 10.177], [9.834, 4.478, 6.74], [5.003, 5.327, 10.121], [0.138, 3.032, 11.75], [10.437, 2.994, 10.112], [1.863, 9.152, 6.895], [10.144, 7.732, 7.676], [6.03, 9.548, 5.185], [9.42, 3.087, 5.935], [0.948, 4.583, 6.889], [9.185, 1.55, 6.494], [3.348, 5.159, 8.072], [5.623, 6.819, 10.189], [7.209, 9.273, 7.52], [2.166, 7.961, 5.781], [6.438, 3.346, 12.334], [10.288, 8.654, 9.031], [0.696, 9.386, 12.573], [1.078, 0.036, 7.256], [4.611, 9.432, 7.364], [5.838, 8.989, 8.318], [5.655, 7.423, 8.707], [8.709, 2.525, 17.651], [5.917, 5.791, 17.494], [1.381, 4.237, 23.388], [8.071, 6.853, 19.354], [0.01, 7.584, 19.738], [3.82, 0.728, 23.438], [7.994, 9.126, 15.9], [5.622, 7.831, 19.812], [1.416, 2.49, 21.432], [10.13, 3.877, 19.808], [1.38, 0.737, 23.385], [6.633, 7.731, 23.389], [-0.13, 1.173, 19.608], [5.258, 4.231, 21.915], [0.01, 4.234, 21.913], [7.926, 5.98, 23.013], [0.911, 2.851, 16.972], [8.515, 2.335, 19.572], [1.224, 4.148, 12.174], [6.334, 5.973, 19.376], [3.528, 3.936, 15.419], [3.823, 4.23, 23.439], [5.257, 0.729, 21.916], [9.071, 0.733, 23.441], [5.081, 0.615, 19.771], [1.418, 9.482, 21.431], [6.31, 4.824, 15.312], [9.074, 4.232, 23.439], [9.555, 8.065, 15.044], [4.469, 9.29, 18.054], [9.389, 2.485, 21.623], [7.86, 0.437, 19.435], [6.327, 5.976, 13.129], [7.924, 9.48, 23.014], [9.394, 9.485, 21.625], [4.141, 2.48, 21.626], [6.369, 9.574, 19.054], [2.674, 1.334, 19.205], [6.668, 5.982, 21.43], [9.392, 5.982, 21.62], [6.304, 10.153, 16.661], [7.205, 4.08, 17.002], [2.935, 7.866, 19.833], [1.24, 2.797, 18.932], [7.923, 2.482, 23.016], [4.143, 9.479, 21.623], [6.669, 9.476, 21.432], [6.632, 4.234, 23.386], [1.382, 7.731, 23.382], [6.191, 1.362, 15.75], [1.419, 5.979, 21.427], [2.189, 4.66, 16.512], [2.878, 6.685, 16.88], [4.143, 5.98, 21.623], [0.007, 0.735, 21.916], [7.852, 8.762, 17.86], [0.002, 7.362, 17.158], [3.014, 3.658, 18.294], [1.686, 7.166, 18.55], [4.448, 2.55, 19.041], [9.074, 7.73, 23.435], [5.716, 2.518, 17.423], [0.01, 7.731, 21.911], [5.261, 7.729, 21.916], [2.674, 5.979, 23.011], [2.673, 2.481, 23.014], [3.823, 7.729, 23.439], [9.522, 5.703, 18.889], [2.674, 9.478, 23.013], [6.666, 2.48, 21.433], [6.63, 0.73, 23.386], [3.116, 9.777, 19.409], [7.703, 4.306, 19.08], [7.219, 10.416, 14.28], [1.087, 5.25, 18.416], [4.842, 4.102, 13.692], [5.206, 4.182, 19.853], [0.866, 9.143, 15.818], [9.805, 1.988, 15.779], [0.588, 0.518, 14.573], [4.692, 7.812, 16.462], [4.785, 1.444, 14.408], [3.638, 9.249, 14.978], [8.121, 5.027, 12.126], [9.725, 9.566, 18.823], [4.014, -0.029, 13.798], [9.816, 6.332, 15.673], [9.593, 10.318, 16.594], [7.668, 2.598, 15.436], [3.475, 5.29, 12.784], [8.887, 5.328, 16.937], [0.713, 5.366, 15.313], [1.561, 9.332, 18.052]]}, "run_times": ["melt and quench of 2 cells with the learned potential PET-MAD, 64 runs (165 atoms): 2,286 to 6,324 s each on 4 vCPUs (AMD EPYC, Intel Xeon).", "r²SCAN relaxation, 128 runs (165 atoms): 93 to 1,275 s each on 16 vCPUs (AMD EPYC, Intel Xeon).", "HSE06 single point, 4 runs (165 atoms): 415 to 929 s each on 16 vCPUs (AMD EPYC, Intel Xeon)."]}